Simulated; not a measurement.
{"formula": "Sr2Br3Cl", "space_group": "C2/m", "property": "refractive index and optical absorption", "method": {"name": "r²SCAN+rVV10 by independent particles, moved to HSE06's gap, without excitons, local fields, phonons or spin–orbit coupling", "program": "dft", "known_error": "In our tests on 54 crystals with direct gaps over 1.2 eV, it missed the refractive index measured below the gap by 3% on average, while Abbe numbers were about a quarter too high, and absorption near the edge was often only half the measured."}, "notes": ["The onsets rest on HSE06's gap, which is too narrow in such halides, and leave out excitons, which lower a real edge and so take back part of that error. In our tests on five, that gap lay from 1.5 eV under the measured edge of absorption to 0.3 above it.", "The remaining notes are on the crystal's structure and ground state.", "The gap of a halide in r²SCAN+rVV10 is typically 25 to 35% too narrow, by our tests."], "caution": "Some of these results are doubtful; see the notes after them.", "values": {"refractive_index_at_long_wavelengths": 1.73, "electronic_permittivity": 3.0, "refractive_index_at_589_nm": 1.76, "refractive_index_at_589_nm_by_polarisation": {"at 20° from c": 1.75, "along b": 1.77, "at 43° from a": 1.77}, "birefringence_at_long_wavelengths": 0.018, "birefringence_at_589_nm": 0.019, "abbe_number": 38, "onset_of_direct_absorption_at_1_per_μm_eV": 5.91, "onset_above_band_gap_eV": 0.15, "onset_of_direct_absorption_at_10_per_μm_eV": 6.6, "direct_absorption_at_589_nm_per_μm": 0, "efficiency_of_an_ideal_solar_cell_0.5_μm_thick_by_direct_absorption_percent": 0.0}, "structure": {"cell": {"a": 17.098, "b": 4.693, "c": 10.982, "beta": 113.11}, "sites": [["Sr", "4i", 0.1133, 0, 0.4156], ["Sr", "4i", 0.3601, 0, 0.164], ["Br", "4i", 0.1643, 0, 0.0262], ["Br", "4i", 0.2887, 0, 0.3965], ["Br", "4i", 0.4461, 0, 0.7768], ["Cl", "4i", 0.0723, 0, 0.6581]], "relaxed_in": "r²SCAN+rVV10", "starting_structure": "a calculated one from the Alexandria database"}, "ground_state": {"method": "r²SCAN+rVV10", "program": "dft", "energy_above_hull_meV_per_atom": 46, "magnetic_order": "none"}, "notes_on_the_results": {"notes": ["Every transition is moved up by 0.67 eV, which makes the least direct gap 5.77 eV, as in HSE06. That is also its band gap, to within 0.02 eV.", "The transition across r²SCAN+rVV10's least direct gap, at Γ, is allowed: its Kane energy 2|p|²/m is 1.62 eV, as a mean over polarisations.", "Some polarisation reaches 1 per μm at 5.79 eV, and at 6.14 eV all of them do, a spread of 0.36 eV. The first polarisation lies at 22° from a and the last along b, 90° apart.", "Up to 13 eV, the mean ε₂, smoothed by 0.1 eV, has a peak of 5.1 at 8.7 eV.", "Spin–orbit coupling, which is left out, narrows the band gap by 0.08 eV, and may move the onsets by as much."]}, "run_times": {"this_property": ["HSE06 single point with band energies (12 atoms, 16 k-points, bands at 4 k-points): 20 s on 16 vCPUs (Intel Xeon).", "r²SCAN+rVV10 single point with independent-particle optics (12 atoms, 48 k-points, 138 bands, k·p interpolation between the k-points): 2.0 min on 4 vCPUs (Intel Xeon).", "r²SCAN+rVV10 single point with independent-particle optics (12 atoms, 48 k-points, 1 k-point for the optics, 58 empty bands): 59 s on 4 vCPUs (Intel Xeon).", "Together these used 17 vCPU-minutes."]}}